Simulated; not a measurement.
{"formula": "Na4NpTa3N8", "space_group": "R-3m", "property": "Bader charges", "method": {"name": "r²SCAN, with Bader's analysis of the density", "program": "our DFT code", "known_error": "In our tests on over 100 crystals, our DFT code's and VASP's mean charges of an element differed by 0.01 e in the median, and by about 0.3 e at most, in perchlorates, where our DFT code's match a calculation with all the electrons."}, "notes": ["Sites are numbered by element in the order of the structure's list, and are given only where an element's atoms differ by 0.05 e or more.", "A Bader charge is not an oxidation state: in a salt it's usually smaller, and in an alloy it also counts how the atoms share the space.", "Our own script averages the atoms' charges, and gives any maximum of the density on a bond between two like atoms of a non-metal or metalloid to those atoms.", "Electrons between the atoms, as in an electride, count as an atom's unless the density has a maximum there.", "The values leave out spin–orbit coupling.", "The remaining notes are on the crystal's structure and ground state.", "A partly filled 5f shell has several states in r²SCAN, and a calculation can end in one that is up to 0.1 eV per atom above the lowest, with another gap and another ranking of the magnetic orders. In our tests, r²SCAN's volumes for metals with moments on uranium, plutonium or americium ran from 6% too small to 15% too large.", "The ground state's moments on neptunium are the spins alone, without the orbital moments that spin–orbit coupling brings. The real moments on neptunium, and their order, may be quite different, and in many such metals they vanish.", "r²SCAN can give a metal moments that are too large, or that the real one lacks, and can choose the wrong order."], "caution": "The crystal's structure or ground state is in some doubt; see the notes after the results.", "values": {"mean_charges_e": {"Na": 0.85, "Np": 2.21, "Ta": 2.57, "N": -1.66}, "charges_of_unlike_sites_e": {"N1": -1.76, "N2": -1.63}, "mean_basin_volumes_Å3": {"Na": 8.2, "Np": 15.0, "Ta": 10.2, "N": 15.2}}, "structure": {"cell": {"a": 6.401, "c": 16.92}, "sites": [["Na", "3a", 0, 0, 0], ["Na", "9e", 0.5, 0, 0], ["Np", "3b", 0, 0, 0.5], ["Ta", "9d", 0.5, 0, 0.5], ["N", "6c", 0, 0, 0.2311], ["N", "18h", 0.1611, 0.8389, 0.1029]], "relaxed_in": "r²SCAN", "starting_structure": "a calculated one from the Alexandria database"}, "ground_state": {"method": "r²SCAN", "program": "our DFT code", "energy_above_hull_meV_per_atom": 27, "magnetic_order": "ferromagnetic", "kind_of_order_is_decided_in_this_method": false}, "notes_on_the_results": {"notes": ["The remaining notes are on the crystal's structure and ground state.", "The magnetic order is undecided, since the lowest states are too close to rank with confidence.", "The ground state's Fermi level lies about 0.4 eV above a gap of about 0.8 eV, with 1 electron between them for every 16 atoms. DFT can miss strong correlation in the 5f bands of neptunium, so the real states at the Fermi level may be quite different."]}, "run_times": {"this_property": ["Our DFT code, r²SCAN single point with Bader charges (16 atoms, 1,188 k-points, spin-polarised): 3.4 min on 16 vCPUs (Intel Xeon)."]}}